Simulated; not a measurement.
{"formula": "Nb2MoSe4S2", "space_group": "R3m", "property": "altermagnetism and spin splitting", "method": {"name": "r²SCAN+rVV10", "program": "dft", "known_error": "Its classing of a given order agreed with a second analysis for all 137 antiferromagnets in our tests, so it is as sure as the calculated order and structure."}, "notes": ["These values belong to the calculated collinear order, which may well not be the real one, and another order would have others."], "caution": "The crystal's structure or ground state is in some doubt; see the notes after the results.", "structure": {"cell": {"a": 3.364, "c": 57.467}, "sites": [["Nb", "3a", 0, 0, 0], ["Nb", "3a", 0, 0, 0.2187], ["Mo", "3a", 0, 0, 0.4433], ["Se", "3a", 0, 0, 0.3037], ["Se", "3a", 0, 0, 0.363], ["Se", "3a", 0, 0, 0.8557], ["Se", "3a", 0, 0, 0.915], ["S", "3a", 0, 0, 0.0839], ["S", "3a", 0, 0, 0.1361]], "relaxed_in": "r²SCAN+rVV10", "starting_structure": "a calculated one from the Alexandria database"}, "values": {"is_altermagnet": false, "largest_spin_moment_within_a_sphere_μB": 0.49}, "ground_state": {"method": "r²SCAN+rVV10", "program": "dft", "energy_above_hull_meV_per_atom": 53, "magnetic_order": "antiferromagnetic"}, "notes_on_the_results": {"notes": ["In the calculated order, spins are parallel out to 3.37 Å, and opposed in all of the Nb1–Nb1 pairs at 5.82 Å and in all of the Nb2–Nb2 pairs at 5.82 Å. That leaves out the Nb atoms with smaller moments. An element's sites are numbered as they come in the structure. The real crystal's pattern can be another.", "It isn't an altermagnet, since a translation takes one spin's atoms to the other's, which makes the two spins' bands the same at every k-point. None of the orders that were searched is one.", "The remaining notes are on the crystal's structure and ground state.", "The crystal's relaxation began in space group P3m1 with 9 atoms in the primitive cell, and didn't keep that symmetry.", "DFT often gives a metal weak moments that the real one lacks, so this one's may not be real.", "The ground state's bands, in r²SCAN+rVV10, touch or overlap only slightly, and that functional can close a real gap."]}}